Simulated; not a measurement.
{"formula": "Ge4TeSe3", "space_group": "R3m", "property": "point defect", "of": {"defect": "interstitial Te"}, "method": {"name": "r²SCAN+rVV10 supercell at one k-point, searched from several starting structures in PBEsol, corrected for its size, and set against HSE06's band edges", "program": "VASP 6.6.1, with our DFT code for the band edges and the permittivity, and pydefect 0.10.1 for the correction", "known_error": "This sort of defect wasn't checked systematically, but donors' levels deeper than 0.1 eV were 0.4 eV from measured ones on average, and anion vacancies' 0.6 eV; formation energies were 0.5 eV off for Schottky and Frenkel pairs, nearly all in halides, and a like calculation of neutral oxygen vacancies was 0.8 eV off."}, "notes": ["Only its likeliest places were calculated, so a lower one may have been missed.", "The remaining notes are on the crystal's structure and ground state.", "The ground state's two gaps alone don't show whether spin–orbit coupling has inverted the bands.", "With spin–orbit coupling a gap in r²SCAN+rVV10 is usually too narrow, unless the bands are inverted, so it needn't be nearer the real one than the gap without."], "caution": "Some of these results are doubtful; see the notes after them.", "values": {"stable_charges": null, "transition_levels": null, "formation_energy_with_fermi_level_at_valence_band_top_eV": null, "formation_energy_with_fermi_level_in_mid_gap_eV": null}, "structure": {"cell": {"a": 7.955, "c": 10.702}, "sites": [["Ge", "3a", 0, 0, 0], ["Ge", "9b", 0.1599, 0.8401, 0.3338], ["Te", "3a", 0, 0, 0.5296], ["Se", "9b", 0.1672, 0.8328, 0.8763]], "relaxed_in": "r²SCAN+rVV10", "starting_structure": "an ordered model of a disordered alloy, made by putting other elements into a structure from the Materials Project or the Crystallography Open Database and relaxing it with the learned potential PET-OMat"}, "ground_state": {"method": "r²SCAN+rVV10", "program": "our DFT code", "energy_above_hull_meV_per_atom": 65, "magnetic_order": "none"}, "notes_on_the_results": {"notes": ["Charges from 0 to −2 were calculated, in a supercell of 48 atoms whose images lie 9.9 Å apart. There, at one mean-value k-point, away from Γ, VASP relaxed 14 defect structures with PBEsol, and then, with r²SCAN+rVV10, the best at each charge that the defect held. A relaxation stops, often at its first step in the second functional, once it is predicted to gain under 4 meV more in the first or 8 meV in the second, and that gain is counted. One that runs out of steps may have up to 50 meV left. The size correction (after Kumagai and Oba) uses a static permittivity of 30 to 68 by axis, from our DFT code's perturbation theory with r²SCAN. That functional gives this crystal a direct gap of only 0.25 eV, so the permittivity is a rough one, from a coarse k-mesh that avoids the points of high symmetry.", "The band edges are HSE06's, by our DFT code, 0.4 eV apart. Aligned by the mean electrostatic potential, HSE06's valence-band top lies 0.03 eV below r²SCAN+rVV10's, and its conduction-band bottom 0.11 eV above r²SCAN+rVV10's, whose gap is 0.22 eV with the supercell's settings. These values leave out spin–orbit coupling, which narrows the ground state's gap by 0.11 eV. Unless it is said below, a deep level stays put while those edges move, so its depth changes by that edge's shift.", "The defect's levels aren't settled, since at a charge of 0 and −2 the whole cell rearranged. Started from the same rearrangement, the perfect supercell gains nothing that matters in PBEsol, so the rearrangement is the defect's own, and reaches too far for this cell.", "These further numbers aren't settled. States at a charge of 0 and −2 aren't counted, since the whole cell rearranged. If they are counted, then by r²SCAN+rVV10's own states, at 0 and −2, (0/−2) lies 0.14 eV below the conduction-band bottom. The formation energy in mid-gap is then 1.07 eV, under the conditions of growth that favour the defect most.", "The remaining notes are on the crystal's structure and ground state.", "In r²SCAN+rVV10, a gap as narrow as this crystal's is often half the real one, or less."]}, "run_times": {"this_property": ["Our DFT code, r²SCAN single point, 2 runs (8 atoms): 5 s (54 k-points) and 8 s (200 k-points) on 4 vCPUs (AMD EPYC).", "Our DFT code, r²SCAN single point with band energies, 5 runs (8 atoms): from 7 s (112 k-points, bands at 27 k-points) to 14 s (112 k-points, bands at 101 k-points) on 4 vCPUs (AMD EPYC), summing to 44 s.", "Our DFT code, HSE06 single point with band energies, 3 runs (8 atoms, 108 k-points, bands at 3 k-points): 64 to 75 s each on 16 vCPUs (AMD EPYC), summing to 3.5 min.", "Our DFT code, r²SCAN DFPT permittivity and Born charges with their ground state (8 atoms, 50 k-points): 2.8 min on 4 vCPUs (AMD EPYC).", "Our DFT code, r²SCAN DFPT Γ-point phonons with their ground state (8 atoms, 50 k-points): 23 s on 16 vCPUs (AMD EPYC).", "pydefect, finite-size charge corrections, 6 runs: 2 s each on 4 vCPUs, summing to 12 s.", "Its runs, timed or not, include those on the perfect crystal, and any on an element, but not those behind its hull of competing phases."]}}